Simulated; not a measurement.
{"series": "Zn in the voids of amorphous equal alloys of Zr", "what_changes": "the other metal", "about": "These values are gathered from the members' own records, and the series may have further members that aren't given here. A pair of members is compared in the methods that have both. The methods disagree on it if two put it in opposite orders, each by more than any stated margin, and it's otherwise too close to tell if one is within that margin. Signs are counted likewise. A percentage is null where the mean size is within the margin. Agreement between methods doesn't show that they're right.", "quantities": [{"quantity": "the mean solution energy of an extra atom that was put into a void, against its element, in eV", "methods_and_checks": ["Plane-wave PAW DFT, on paths that a learned potential proposed, in cells of 100 to 120 atoms that learned potentials quenched. The other methods are single points on them, and PBEsol's and RPBE's are scaled to their own volumes. This missed its check. In 16 scored cases in glasses of metals alone, the main method's mean barrier was on average 48% from the measured activation energy of diffusion (Hahn et al., 1987; Dörner and Mehrer, 1991; Sharma et al., 1994; Faupel et al., 2003; Rigoni et al., 2024), and too low in all, where our mark was 20%. So these single hops' barriers and rates shouldn't be taken for those of long-range diffusion. Changes between guests in one glass were off by a mean of 0.18 eV, or 65% of their measured size, and 8 of the 8 over 0.3 eV had the right sign. Ag's mean barrier in CuZr was 32% over a doubtful measurement that we had set aside beforehand. No solution energy was checked. Sites differ, so in nitrides and carbides a case's mean solution energy has a standard error of about 0.24 eV (34% of its typical size), and its mean barrier one of 0.23 eV (18%). In other hosts those are 0.16 eV (26%) and 0.18 eV (16%)."], "members": [{"member": "amorphous Co₅₀Zr₅₀"}, {"member": "amorphous Ni₅₀Zr₅₀", "note": "In 1 of 6 places it took a host atom's site.", "r²SCAN": -0.01, "PBEsol": 0.02, "RPBE": 0.06}, {"member": "amorphous Cu₅₀Zr₅₀", "note": "In 1 of 6 places it took a host atom's site. Its record has doubts on 1 of 6 places.", "r²SCAN": -0.08, "PBEsol": 0.01, "RPBE": 0.03}, {"member": "amorphous Ru₅₀Zr₅₀", "note": "In 1 of 6 places it took a host atom's site.", "r²SCAN": -0.2, "PBEsol": -0.23, "RPBE": -0.14}]}, {"quantity": "the mean barrier of the lowest single hop that was found from where it came to rest, in eV", "methods_and_checks": ["Plane-wave PAW DFT, on paths that a learned potential proposed, in cells of 100 to 120 atoms that learned potentials quenched. The other methods are single points on them, and PBEsol's and RPBE's are scaled to their own volumes. This missed its check. In 16 scored cases in glasses of metals alone, the main method's mean barrier was on average 48% from the measured activation energy of diffusion (Hahn et al., 1987; Dörner and Mehrer, 1991; Sharma et al., 1994; Faupel et al., 2003; Rigoni et al., 2024), and too low in all, where our mark was 20%. So these single hops' barriers and rates shouldn't be taken for those of long-range diffusion. Changes between guests in one glass were off by a mean of 0.18 eV, or 65% of their measured size, and 8 of the 8 over 0.3 eV had the right sign. Ag's mean barrier in CuZr was 32% over a doubtful measurement that we had set aside beforehand. No solution energy was checked. Sites differ, so in nitrides and carbides a case's mean solution energy has a standard error of about 0.24 eV (34% of its typical size), and its mean barrier one of 0.23 eV (18%). In other hosts those are 0.16 eV (26%) and 0.18 eV (16%)."], "members": [{"member": "amorphous Co₅₀Zr₅₀"}, {"member": "amorphous Ni₅₀Zr₅₀", "note": "In 1 of 6 places it took a host atom's site.", "r²SCAN": 0.76, "PBEsol": 0.76, "RPBE": 0.7}, {"member": "amorphous Cu₅₀Zr₅₀", "note": "In 1 of 6 places it took a host atom's site. Its record has doubts on 1 of 6 places.", "r²SCAN": 0.73, "PBEsol": 0.69, "RPBE": 0.63}, {"member": "amorphous Ru₅₀Zr₅₀", "note": "In 1 of 6 places it took a host atom's site.", "r²SCAN": 0.9, "PBEsol": 0.87, "RPBE": 0.82}]}, {"quantity": "the mean energy at that hop's top, against the guest's element, in eV", "methods_and_checks": ["Plane-wave PAW DFT, on paths that a learned potential proposed, in cells of 100 to 120 atoms that learned potentials quenched. The other methods are single points on them, and PBEsol's and RPBE's are scaled to their own volumes. This missed its check. In 16 scored cases in glasses of metals alone, the main method's mean barrier was on average 48% from the measured activation energy of diffusion (Hahn et al., 1987; Dörner and Mehrer, 1991; Sharma et al., 1994; Faupel et al., 2003; Rigoni et al., 2024), and too low in all, where our mark was 20%. So these single hops' barriers and rates shouldn't be taken for those of long-range diffusion. Changes between guests in one glass were off by a mean of 0.18 eV, or 65% of their measured size, and 8 of the 8 over 0.3 eV had the right sign. Ag's mean barrier in CuZr was 32% over a doubtful measurement that we had set aside beforehand. No solution energy was checked. Sites differ, so in nitrides and carbides a case's mean solution energy has a standard error of about 0.24 eV (34% of its typical size), and its mean barrier one of 0.23 eV (18%). In other hosts those are 0.16 eV (26%) and 0.18 eV (16%)."], "members": [{"member": "amorphous Co₅₀Zr₅₀"}, {"member": "amorphous Ni₅₀Zr₅₀", "note": "In 1 of 6 places it took a host atom's site.", "r²SCAN": 0.75, "PBEsol": 0.78, "RPBE": 0.76}, {"member": "amorphous Cu₅₀Zr₅₀", "note": "In 1 of 6 places it took a host atom's site. Its record has doubts on 1 of 6 places.", "r²SCAN": 0.65, "PBEsol": 0.69, "RPBE": 0.65}, {"member": "amorphous Ru₅₀Zr₅₀", "note": "In 1 of 6 places it took a host atom's site.", "r²SCAN": 0.7, "PBEsol": 0.64, "RPBE": 0.68}]}]}